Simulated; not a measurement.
{"formula": "TaMoGa", "space_group": "I4mm", "property": "plasma frequency and Fermi velocity", "method": {"name": "r²SCAN", "program": "The DFT code and BoltzTraP2 26.3.1", "known_error": "In our tests on 28 metals, its plasma frequencies missed the measured ones by 13% in the median and were mostly too high, most of all in the magnets Fe and FeSn, at 1.7 and 2.6 times the measured."}, "notes": ["BoltzTraP2 interpolated the bands from 338 irreducible k-points. The sums over the Fermi surface are at 300 K, without spin–orbit coupling. The plasma frequency is Drude's, unscreened. All electrons are taken to have one mean free path λ, which isn't calculated. Correlations that make electrons heavier are left out."], "structure": {"cell": {"a": 3.362, "c": 8.577}, "sites": [["Ta", "2a", 0, 0, 0], ["Mo", "2a", 0, 0, 0.3392], ["Ga", "2a", 0, 0, 0.6738]], "relaxed_in": "r²SCAN", "starting_structure": "a calculated one from the Alexandria database"}, "values": {"plasma_frequency_eV": 2.86, "rms_fermi_velocity_1e5_m_per_s": 3.99, "resistivity_times_mean_free_path_1e-16_ohm_m2": 26.5, "lowest_plasma_frequency_eV": 2.65, "highest_plasma_frequency_eV": 3.26, "resistivity_times_mean_free_path_along_best_axis_1e-16_ohm_m2": 20.5, "resistivity_times_mean_free_path_along_worst_axis_1e-16_ohm_m2": 31.0}, "ground_state": {"method": "r²SCAN", "program": "dft", "energy_above_hull_meV_per_atom": 76, "magnetic_order": "none"}, "notes_on_the_results": {"notes": ["The plasma frequency is 2.65 eV in the ab plane and 3.26 along c, with a root mean square of 2.86. On their own k-mesh, these sums have 0.32 states per eV and atom at the Fermi level.", "The resistivity times λ is 31.0 × 10⁻¹⁶ Ω m² in the ab plane and 20.5 along c, with a harmonic mean of 26.5."]}, "run_times": {"this_property": ["r²SCAN single point with band energies, 3 runs (3 atoms, 864 k-points): from 8 s (bands at 153 k-points) to 14 s (bands at 338 k-points) on 4 vCPUs (AMD EPYC), summing to 35 s.", "BoltzTraP2, band interpolation and Boltzmann transport, 2 runs (3 atoms, 2 bands): 5 s (153 irreducible k-points) and 8 s (338 irreducible k-points) on 4 vCPUs (Intel Xeon).", "Together these used 3.2 vCPU-minutes."]}}